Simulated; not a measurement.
{"formula": "La6WO12", "space_group": "R-3", "property": "band gap", "method": {"name": "HSE06, without phonons or spin–orbit coupling, but for the values that name the coupling", "program": "dft", "known_error": "In our tests on 35 oxides of early transition metals to which it gave over 4 eV, HSE06's gap was always wider than the measured one, mostly an edge of absorption, by 1.0 eV on average."}, "notes": ["HSE06's band edges were sought on its k-mesh, at points where the ground state's bands lie at or near their edges, and where its own levels pointed to a narrower gap. So a place that symmetry doesn't fix is usually taken from those bands, and is only rough.", "The change that spin–orbit coupling makes to the gap is from HSE06 made self-consistent with it.", "Coordinates of k are in the reciprocal axes of the conventional cell."], "structure": {"cell": {"a": 10.306, "c": 9.936}, "sites": [["La", "18f", 0.0477, 0.2561, 0.6487], ["W", "3a", 0, 0, 0], ["O", "18f", 0.0372, 0.2276, 0.4045], ["O", "18f", 0.0399, 0.175, 0.8937]], "relaxed_in": "r²SCAN", "starting_structure": "a calculated one from the Alexandria database"}, "values": {"band_gap_eV": 4.59, "gap_type": "indirect", "valence_top_at": "near k = (0.5, −0.42, 0.07)", "conduction_bottom_at": "near k = (0, 1, 0.2)", "least_direct_gap_eV": 4.63, "least_direct_gap_at": "zone-boundary point k = (0.5, 0.5, 0)", "band_gap_with_spin_orbit_eV": 4.49, "gap_type_with_spin_orbit": "indirect, but nearly direct", "least_direct_gap_with_spin_orbit_eV": 4.52}, "ground_state": {"method": "r²SCAN", "program": "dft", "energy_above_hull_meV_per_atom": 0, "band_gap_eV": 3.59, "band_gap_with_spin_orbit_eV": 3.49, "magnetic_order": "none"}, "run_times": {"this_property": ["HSE06 single point with band energies (19 atoms, 3×3×3 k-mesh, bands at 3 k-points): 1.9 min on 16 vCPUs (AMD EPYC).", "HSE06+SOC single point with band energies (19 atoms, 3×3×3 k-mesh, bands at 3 k-points): 2.9 min on 32 vCPUs (AMD EPYC).", "Together these used 2.1 vCPU-hours."]}}